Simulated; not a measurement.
{"material": "amorphous SiO₂/largely crystalline HfO₂ with an oxide layer of 50% Al and 50% Ba", "family": "dipole layers between amorphous silica and largely crystalline hafnia", "design": {"dopant": "Ba", "codopant": "Al", "share": 50}, "added_cations_1e14_per_cm2": {"Al": 3.63, "Ba": 3.63}, "method": "Learned potentials made this structure. NEP89 quenched the two films, and PET-MAD relaxed them, and then, with every mass set to 25 u, melted the middle of the stack at 5000 K, held it at 3200 K for 4.5 ps, cooled it to 1400 K in 9 ps and then to 100 K, and relaxed it. r²SCAN at 500 eV (PAW, Γ point, dipole correction) then relaxed it for up to 12 steps, towards 0.12 eV/Å. Atoms tagged 0 stayed where the potentials put them, and those tagged 2 moved as one body. The undoped stacks' and crystalline oxides' values were calculated beforehand in the DFT code, with the same PAW files. A threshold shift is the vacuum step of a blank, which is the same stack with a layer of HfO₂, less this stack's.", "check_against_measurements": "This method missed its check: for six elements, differences between mean shifts were 0.32 V off, where 0.25 was allowed and predicting no change gives 0.44. That supports a large change's direction, and not its size. The other quantities are unchecked. Measured with Al alone, in other stacks: +40 mV for each 10¹⁴/cm² (Suarez-Segovia et al., IEEE Electron Device Letters), and +0.12 V for 0.56 nm of its oxide (Zheng et al., IEEE Transactions on Electron Devices, 2022). No measured shift was compared for Ba.", "limits": "There is no silicon channel, gate metal or fixed charge, and the layer was put at the interface by hand. The potentials have no explicit long-range electrostatics. PET-MAD's energies favour large dipoles more than r²SCAN's do, so it probably exaggerates differences between layers. The slab's free faces can set its gap. The melt's height is fixed by an assumed volume for each oxide, which the added thickness mostly repeats.", "note": "This is one small glass. Its step scatters from glass to glass by 0.6 to 1.2 V, depending on the layer, so only the mean of many is a prediction. A state's shares are as the DFT code divides it among the atoms, and another division would give other shares.", "zero_of_the_shifts": "The blank only adds HfO₂ to HfO₂, which should shift nothing, yet its vacuum step lies 0.26 ± 0.05 V from that of the stack with no layer, for an unknown cause. So the zero of these shifts is unsure by about that much, and those from the blank were mostly more negative than the measured ones.", "threshold_shift_of_all_cells_V": {"mean": -0.695, "standard_error": 0.081, "cells": 128, "mean_from_the_stack_with_no_layer": -0.43}, "r2SCAN": {"vacuum_step_hafnia_less_silica_eV": -2.665, "slab_gap_eV": 2.743, "highest_filled_state_shares": {"Si": 0.04, "O": 0.94, "Hf": 0.0, "Ba": 0.03, "Al": 0.0}, "lowest_empty_state_shares": {"Si": 0.0, "O": 0.4, "Hf": 0.6, "Ba": 0.0, "Al": 0.0}, "threshold_shift_V": 0.643, "largest_force_left_eV_per_angstrom": 0.049, "dopants": {"Al": {"effective_coordination_number": 4.34, "oxygen_bond_angstrom": 1.82, "share_of_its_oxygens_on_Si": 0.35, "share_of_its_oxygens_on_Hf": 0.82}, "Ba": {"effective_coordination_number": 4.67, "oxygen_bond_angstrom": 2.668, "share_of_its_oxygens_on_Si": 0.93, "share_of_its_oxygens_on_Hf": 0.2}}, "Si_O_Si_bridges": 38, "oxygens_on_one_Si": 20, "O_O_bonds": 0}, "structure_from_the_learned_potentials": {"cell_angstrom": [10.5, 10.5, 29.0], "elements": "Si O Si O Si O Si Si O O O Si O Si O O O Si O O O O Si O Si O O O O Si O O O O O O Si Si Si Si Si O O O O O Si O O O O O O O O O Si O O O Si Si O O O Si O Si O O Si Si O O Hf Hf O O Hf O Hf O O O O Hf Hf O Hf O Hf O O Hf O O O O O Hf O Hf O O O O Hf O O O O Hf O O Hf O O Hf Hf O O Hf O Hf Hf O Hf O O O Hf O O O Hf O O O O O O Hf Hf O O O Ba O O Ba Al Al O O Ba O Ba O O Al O Al", "tags": "010100001111110111111101100110010010111010000111100000100001010011010010121221122121122112221112211121211111221211112211122212121221221222121222111111111111111111", "positions_angstrom": [[3.743, 9.258, 7.262], [6.274, 2.617, 10.668], [0.996, 9.025, 6.421], [5.311, 0.246, 10.098], [5.669, 6.847, 7.428], [3.729, 0.395, 7.476], [1.188, 6.043, 6.101], [9.689, 3.949, 5.87], [1.385, 9.438, 17.333], [8.137, 1.864, 17.153], [0.178, 5.454, 14.764], [10.454, 0.838, 9.652], [1.413, 8.173, 10.556], [10.276, 3.557, 11.105], [6.398, 7.084, 8.853], [6.956, 7.262, 16.682], [4.274, 3.129, 14.114], [6.782, 6.988, 14.903], [0.165, 4.71, 10.014], [0.344, 2.228, 10.452], [7.054, 4.992, 10.104], [3.307, 6.718, 11.799], [3.985, 4.706, 6.223], [9.632, 3.122, 14.861], [3.015, 2.347, 14.656], [5.349, 4.508, 5.297], [6.988, 3.467, 7.13], [0.498, 3.911, 12.548], [1.025, 9.818, 14.396], [10.188, 5.199, 8.536], [9.614, 4.097, 7.497], [9.469, 10.463, 10.517], [8.946, 6.193, 8.82], [3.477, 3.138, 6.461], [2.766, 9.184, 12.555], [4.702, 2.614, 8.543], [7.159, 3.858, 11.242], [0.721, 6.996, 14.56], [5.885, 1.574, 9.48], [4.295, 1.884, 7.158], [0.352, 3.91, 14.177], [2.595, 9.152, 6.113], [4.532, 5.652, 7.473], [8.241, 4.316, 5.164], [0.747, 9.041, 8.031], [2.575, 1.212, 13.546], [2.14, 7.764, 11.969], [7.794, 7.437, 10.967], [9.951, 7.798, 15.282], [8.18, 1.117, 6.126], [0.695, 7.567, 5.754], [9.844, 1.242, 8.136], [0.072, 10.287, 5.932], [0.232, 5.026, 5.284], [1.51, 0.184, 9.657], [2.716, 5.594, 5.698], [6.854, 4.629, 5.979], [5.634, 1.477, 6.346], [7.288, 1.22, 8.537], [6.429, 4.316, 12.571], [9.772, 1.103, 6.484], [7.749, 0.282, 16.793], [5.046, 8.304, 6.926], [3.22, 8.6, 8.655], [8.712, 3.447, 11.446], [7.638, 6.459, 9.735], [6.85, 6.189, 6.489], [1.754, 9.13, 9.284], [0.929, 5.877, 7.712], [10.278, 2.436, 5.686], [2.551, 10.12, 13.879], [7.044, 1.832, 7.041], [5.426, 6.612, 18.76], [3.038, 3.112, 21.823], [1.891, 1.394, 17.628], [1.79, 6.604, 23.409], [5.893, 4.859, 23.833], [1.746, 3.386, 14.802], [2.484, 9.727, 19.768], [0.643, 4.855, 23.836], [1.79, 3.107, 23.409], [1.646, 5.296, 19.913], [8.288, 3.106, 21.823], [9.539, 1.419, 20.198], [5.372, 6.155, 14.984], [9.702, 8.354, 22.305], [7.04, 3.107, 23.41], [3.957, 8.186, 17.006], [1.26, 3.361, 19.907], [0.645, 8.355, 23.83], [4.452, 8.359, 22.305], [5.567, 10.108, 22.02], [7.178, 0.944, 19.397], [4.838, 3.345, 19.067], [9.776, 8.413, 20.195], [0.645, 1.357, 23.832], [8.287, 6.61, 21.823], [0.262, 2.831, 18.208], [0.876, 7.319, 12.966], [5.556, 10.335, 19.281], [3.086, 4.86, 23.781], [10.474, 6.583, 19.51], [0.316, 6.603, 22.02], [2.798, 2.966, 18.649], [1.786, 7.877, 19.539], [8.829, 9.868, 17.696], [8.69, 10.091, 19.736], [8.559, 6.577, 18.582], [0.318, 3.107, 22.019], [3.036, 10.106, 21.822], [4.256, 8.635, 20.141], [9.702, 4.855, 22.306], [2.942, 6.132, 17.785], [7.976, 5.868, 14.922], [4.754, 6.17, 16.88], [8.412, 10.458, 15.358], [8.337, 1.36, 23.781], [1.789, 10.105, 23.406], [10.343, 9.788, 15.975], [1.547, 0.927, 19.629], [3.689, 10.485, 18.173], [9.703, 1.357, 22.305], [5.894, 1.357, 23.835], [7.038, 6.608, 23.408], [8.507, 3.023, 19.273], [3.087, 8.357, 23.78], [3.458, 6.576, 19.682], [3.086, 1.359, 23.774], [4.643, 1.412, 20.143], [8.334, 4.858, 23.778], [4.452, 4.858, 22.306], [9.776, 4.541, 20.098], [8.338, 8.358, 23.781], [8.286, 10.108, 21.824], [9.072, 6.122, 16.616], [5.566, 3.107, 22.021], [3.037, 6.607, 21.823], [5.895, 8.36, 23.832], [0.382, 6.756, 17.563], [0.314, 10.106, 22.019], [8.935, 4.243, 17.242], [4.454, 1.357, 22.304], [7.04, 10.107, 23.41], [5.566, 6.609, 22.018], [6.85, 8.184, 13.9], [0.29, 1.226, 16.382], [9.07, 8.995, 12.406], [6.102, 10.415, 17.071], [2.045, 7.26, 15.386], [3.961, 4.221, 11.805], [2.077, 7.649, 17.111], [9.705, 2.688, 16.596], [3.204, 1.64, 16.129], [3.78, 9.844, 14.883], [6.649, 3.522, 14.923], [6.756, 3.689, 19.392], [5.397, 8.597, 11.295], [5.029, 4.208, 17.272], [6.988, 8.855, 19.45], [4.307, 9.835, 16.518], [4.268, 4.804, 20.234], [6.993, 7.351, 18.544]]}, "structure_after_r2SCAN": {"cell_angstrom": [10.5, 10.5, 29.0], "elements": "Si O Si O Si O Si Si O O O Si O Si O O O Si O O O O Si O Si O O O O Si O O O O O O Si Si Si Si Si O O O O O Si O O O O O O O O O Si O O O Si Si O O O Si O Si O O Si Si O O Hf Hf O O Hf O Hf O O O O Hf Hf O Hf O Hf O O Hf O O O O O Hf O Hf O O O O Hf O O O O Hf O O Hf O O Hf Hf O O Hf O Hf Hf O Hf O O O Hf O O O Hf O O O O O O Hf Hf O O O Ba O O Ba Al Al O O Ba O Ba O O Al O Al", "tags": "010100001111110111111101100110010010111010000111100000100001010011010010121221122121122112221112211121211111221211112211122212121221221222121222111111111111111111", "positions_angstrom": [[3.743, 9.258, 7.262], [6.326, 2.546, 10.678], [0.996, 9.025, 6.421], [5.267, 0.228, 10.056], [5.669, 6.847, 7.428], [3.729, 0.395, 7.476], [1.188, 6.043, 6.101], [9.689, 3.949, 5.87], [1.505, 9.374, 17.134], [8.252, 1.78, 16.869], [0.302, 5.376, 14.673], [10.446, 0.797, 9.627], [1.362, 8.1, 10.462], [10.289, 3.544, 11.048], [6.398, 7.084, 8.853], [7.068, 7.182, 16.422], [4.317, 3.122, 13.755], [6.9, 6.943, 14.647], [0.206, 4.688, 9.977], [0.303, 2.181, 10.439], [7.055, 4.873, 9.889], [3.385, 6.631, 11.538], [3.985, 4.706, 6.223], [9.709, 3.064, 14.626], [3.124, 2.295, 14.356], [5.349, 4.508, 5.297], [6.988, 3.467, 7.13], [0.613, 3.915, 12.42], [1.162, 9.743, 14.175], [10.188, 5.199, 8.536], [9.614, 4.097, 7.497], [9.456, 10.39, 10.445], [8.946, 6.193, 8.82], [3.477, 3.138, 6.461], [2.852, 9.075, 12.331], [4.702, 2.614, 8.543], [7.174, 3.862, 11.132], [0.848, 6.909, 14.393], [5.893, 1.54, 9.47], [4.295, 1.884, 7.158], [0.463, 3.855, 14.027], [2.595, 9.152, 6.113], [4.532, 5.652, 7.473], [8.241, 4.316, 5.164], [0.747, 9.041, 8.031], [2.674, 1.141, 13.274], [2.211, 7.648, 11.78], [7.772, 7.256, 11.0], [10.075, 7.734, 15.066], [8.18, 1.117, 6.126], [0.695, 7.567, 5.754], [9.844, 1.242, 8.136], [0.072, 10.287, 5.932], [0.232, 5.026, 5.284], [1.513, 0.166, 9.674], [2.716, 5.594, 5.698], [6.854, 4.629, 5.979], [5.634, 1.477, 6.346], [7.288, 1.22, 8.537], [6.401, 4.439, 12.382], [9.772, 1.103, 6.484], [7.873, 0.209, 16.467], [5.046, 8.304, 6.926], [3.22, 8.6, 8.655], [8.73, 3.508, 11.44], [7.617, 6.386, 9.697], [6.85, 6.189, 6.489], [1.759, 9.124, 9.265], [0.929, 5.877, 7.712], [10.278, 2.436, 5.686], [2.666, 10.051, 13.622], [7.044, 1.832, 7.041], [5.542, 6.572, 18.481], [3.132, 3.084, 21.496], [2.045, 1.443, 17.303], [1.884, 6.576, 23.083], [5.987, 4.831, 23.506], [1.835, 3.282, 14.654], [2.583, 9.684, 19.357], [0.737, 4.827, 23.509], [1.884, 3.079, 23.083], [1.758, 5.251, 19.631], [8.382, 3.078, 21.497], [9.664, 1.392, 19.868], [5.48, 6.136, 14.703], [9.795, 8.327, 21.978], [7.134, 3.079, 23.083], [4.069, 8.155, 16.784], [1.355, 3.332, 19.599], [0.739, 8.327, 23.503], [4.546, 8.331, 21.978], [5.661, 10.08, 21.693], [7.286, 0.918, 19.104], [4.954, 3.31, 18.757], [9.903, 8.399, 19.88], [0.739, 1.329, 23.506], [8.381, 6.582, 21.496], [0.412, 2.83, 17.871], [0.995, 7.157, 12.8], [5.669, 10.297, 18.977], [3.18, 4.832, 23.455], [10.588, 6.54, 19.223], [0.41, 6.575, 21.693], [2.921, 2.981, 18.343], [1.903, 7.809, 19.2], [8.928, 9.796, 17.398], [8.803, 10.064, 19.418], [8.674, 6.535, 18.314], [0.412, 3.079, 21.692], [3.13, 10.078, 21.495], [4.352, 8.621, 19.819], [9.796, 4.827, 21.98], [3.062, 6.056, 17.501], [8.096, 5.823, 14.645], [4.871, 6.138, 16.59], [8.578, 10.394, 15.055], [8.431, 1.332, 23.454], [1.882, 10.077, 23.08], [10.481, 9.73, 15.738], [1.681, 0.906, 19.284], [3.83, 10.491, 17.842], [9.796, 1.33, 21.979], [5.988, 1.329, 23.508], [7.132, 6.58, 23.082], [8.58, 2.993, 18.952], [3.181, 8.329, 23.453], [3.588, 6.533, 19.372], [3.18, 1.331, 23.448], [4.76, 1.381, 19.825], [8.428, 4.83, 23.451], [4.546, 4.83, 21.979], [9.878, 4.498, 19.787], [8.431, 8.33, 23.455], [8.38, 10.081, 21.497], [9.169, 6.042, 16.355], [5.66, 3.08, 21.694], [3.131, 6.58, 21.496], [5.989, 8.332, 23.506], [0.499, 6.676, 17.293], [0.408, 10.078, 21.693], [8.996, 4.162, 17.009], [4.548, 1.329, 21.977], [7.134, 10.079, 23.084], [5.66, 6.581, 21.692], [6.963, 8.201, 13.728], [0.409, 1.165, 16.123], [9.209, 8.845, 12.269], [6.237, 10.353, 16.754], [2.187, 7.21, 15.171], [3.973, 4.131, 11.38], [2.186, 7.582, 16.894], [9.804, 2.617, 16.337], [3.394, 1.589, 15.819], [3.921, 9.777, 14.595], [6.685, 3.485, 14.627], [6.86, 3.701, 19.099], [5.463, 8.541, 11.289], [5.17, 4.174, 16.97], [7.1, 8.818, 19.159], [4.444, 9.78, 16.225], [4.389, 4.763, 19.921], [7.109, 7.299, 18.272]]}, "run_times": ["melt and quench of 2 cells with the learned potential PET-MAD, 64 runs (162 atoms): 2,515 to 5,271 s each on 4 vCPUs (AMD EPYC, Intel Xeon).", "r²SCAN relaxation, 128 runs (162 atoms): 84 to 915 s each on 16 vCPUs (AMD EPYC, Intel Xeon).", "HSE06 single point, 4 runs (162 atoms): 379 to 1,149 s each on 16 vCPUs (AMD EPYC, Intel Xeon)."]}